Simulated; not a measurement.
{"formula": "Y3MgAgAu2Al2", "space_group": "Amm2", "property": "relaxed structure and formation energy", "method": {"name": "r²SCAN", "program": "our DFT code", "known_error": "On alloys and other crystals with few anions or none in our tests, it missed measured formation enthalpies by 0.05 eV per atom and volumes by 1.5% on average. Its competing phases and elements may have used any of our builds. Put on one zero, their energies agreed within 0.13 meV per atom in nine of ten, but about one magnetic run in fifty ended in another state."}, "notes": ["A learned potential took the relaxation's first steps, and DFT finished it. No distortion of lower symmetry was looked for, except any that an order of spins or orbitals brings, so the crystal may be unstable against one.", "The values with spin–orbit coupling rest on a further run, with no atom moved. All the others leave it out. In our tests on six compounds, our DFT code and VASP differed by 0.01 eV per atom on average in the coupling's effect on the formation energy.", "The hull is built from a list of measured and predicted phases of these elements, in the same method. Most of those were relaxed by a learned potential and then loosely by DFT, which in a few left the potential's cell as it was.", "In our tests the cohesive energies of 22 transition metals missed by 0.4 eV per atom on average, and a compound carries its elements' errors in proportion.", "The states at the Fermi level are averaged over about 0.1 eV.", "A label such as Y1 counts that element's sites, in the structure's order.", "Our list of phases has no other structure of this formula, so none was compared."], "values": {"formation_energy_eV_per_atom": -0.685, "energy_above_hull_meV_per_atom": 13, "cohesive_energy_eV_per_atom": 4.13, "band_gap_eV": 0.0, "states_at_fermi_level_per_eV_per_atom": 0.55, "unenhanced_sommerfeld_coefficient_mJ_per_K2_per_mol_of_atoms": 1.29, "density_g_per_cm3": 7.25, "volume_Å3_per_atom": 21.56, "magnetic_order": "none", "formation_energy_with_spin_orbit_eV_per_atom": -0.71, "band_gap_with_spin_orbit_eV": 0.0, "states_at_fermi_level_with_spin_orbit_per_eV_per_atom": 0.55, "dimensions_of_bonding": 3, "is_polar": true, "nearest_neighbours_Å": {"Ag–Al": 2.69, "Mg–Ag": 2.78, "Au–Al": 2.83, "Y–Au": 2.98}, "neighbours": {"Y1": "4 Au at 3.03 Å, 1 Ag at 3.03 Å, 2 Mg at 3.28 Å and 4 Al at 3.34 Å", "Y2": "4 Au (2 at 2.98 and 2 at 3.03 Å), 1 Ag at 3.15 Å, 4 Al (2 at 3.20 and 2 at 3.40 Å) and 2 Mg at 3.36 Å", "Mg": "2 Ag at 2.78 Å, 2 Au at 2.91 Å, 2 Al at 3.20 Å and 6 Y (2 at 3.28 and 4 at 3.36 Å)", "Ag": "4 Al at 2.69 Å, 2 Mg at 2.78 Å and 3 Y (1 at 3.03 and 2 at 3.15 Å)", "Au": "2 Al at 2.83 and 2.88 Å, 1 Mg at 2.91 Å and 6 Y (2 at 2.98 and 4 at 3.03 Å)", "Al": "2 Ag at 2.69 Å, 2 Au at 2.83 and 2.88 Å, 1 Al at 3.15 Å, 1 Mg at 3.20 Å and 6 Y (2 at 3.20, 2 at 3.34 and 2 at 3.40 Å)"}, "shortest_distances_of_other_pairs_Å": {"Y–Y": 3.83}, "lowest_mixture_of_other_formulas": [{"formula": "YAgAl", "space_group": "Imm2", "share_of_atoms": 0.333, "formation_energy_eV_per_atom": -0.469, "structure_is_by_analogy": true}, {"formula": "YAuAl", "space_group": "Pnma", "share_of_atoms": 0.333, "formation_energy_eV_per_atom": -0.885, "structure_is_from": "the Materials Project"}, {"formula": "YMgAu", "space_group": "P-62m", "share_of_atoms": 0.333, "formation_energy_eV_per_atom": -0.738, "structure_is_from": "the Materials Project"}], "energy_above_that_mixture_meV_per_atom": 13}, "structure": {"cell": {"a": 4.015, "b": 12.808, "c": 7.545}, "sites": [["Y", "2a", 0, 0, 0], ["Y", "4d", 0, 0.2093, 0.3803], ["Mg", "2b", 0.5, 0, 0.3445], ["Ag", "2a", 0, 0, 0.5987], ["Au", "4e", 0.5, 0.1692, 0.0867], ["Al", "4e", 0.5, 0.1229, 0.7135]], "relaxed_in": "r²SCAN", "before_relaxation": {"source": "a calculated one from the Open Quantum Materials Database", "space_group": "Amm2", "cell": {"a": 3.983, "b": 12.976, "c": 7.6}, "sites": [["Y", "2a", 0, 0, 0], ["Y", "4d", 0, 0.2082, 0.3852], ["Mg", "2b", 0.5, 0, 0.3434], ["Ag", "2a", 0, 0, 0.6005], ["Au", "4e", 0.5, 0.1683, 0.0907], ["Al", "4e", 0.5, 0.1255, 0.7165]]}}, "notes_on_the_results": {"notes": ["The formation energy is relative to hcp Y (ferromagnetic in r²SCAN, unlike the real metal; the moments lower that metal by about 40 meV per Y atom), hcp Mg, fcc Ag, fcc Au and fcc Al.", "No lower state came from starting with parallel or opposed spins."]}, "run_times": {"relaxation_and_ground_state": ["The learned potential PET-MAD, first guess at the structure, which DFT may not use (9 atoms): 15 s on 4 vCPUs (AMD EPYC).", "Our DFT code, r²SCAN single point, 9 runs (9 atoms): from 11 s (192 k-points, light settings) to 27 s (180 k-points, spin-polarised, light settings) on 4 vCPUs (AMD EPYC), summing to 3.0 min.", "Our DFT code, r²SCAN single point, 5 runs (spin-polarised, light settings): from 11 s (9 atoms, 180 k-points) to 21 s (18 atoms, 90 k-points) on 16 vCPUs (AMD EPYC), summing to 86 s.", "Our DFT code, r²SCAN relaxation, 2 runs (9 atoms): 15 s (180 k-points, 6 steps) and 27 s (448 k-points, 9 steps) on 16 vCPUs (AMD EPYC).", "Our DFT code, r²SCAN single point with band energies (9 atoms, 224 k-points, bands at 205 k-points): 13 s on 16 vCPUs (AMD EPYC).", "Our DFT code, r²SCAN single point with density of states (9 atoms, 96 k-points, 768-point k-mesh for the density of states): 7 s on 16 vCPUs (AMD EPYC).", "Our DFT code, r²SCAN+SOC single point with density of states (9 atoms, 96 k-points, 768-point k-mesh for the density of states): 35 s on 16 vCPUs (AMD EPYC).", "Together these used 62 vCPU-minutes."]}}